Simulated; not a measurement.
{"formula": "VMn3P4", "space_group": "Pm", "property": "plasma frequency and Fermi velocity", "method": {"name": "r²SCAN", "program": "The DFT code and BoltzTraP2 26.3.1", "known_error": "In our tests on 28 metals, its plasma frequencies missed the measured ones by 13% in the median and were mostly too high, most of all in the magnets Fe and FeSn, at 1.7 and 2.6 times the measured."}, "notes": ["BoltzTraP2 interpolated the bands from 703 irreducible k-points. The sums over the Fermi surface are at 300 K, without spin–orbit coupling. The plasma frequency is Drude's, unscreened. All electrons are taken to have one mean free path λ, which isn't calculated. Correlations that make electrons heavier are left out.", "These are the figures of the magnetic order that is given, and can change much with that order.", "The remaining notes are on the crystal's structure and ground state.", "r²SCAN can give a metal moments that are too large, or that the real one lacks, and can choose the wrong order."], "structure": {"cell": {"a": 5.401, "b": 3.283, "c": 6.008, "beta": 90.09}, "sites": [["V", "1a", 0, 0, 0], ["Mn", "1a", 0.4991, 0, 0.0904], ["Mn", "1b", 0.4895, 0.5, 0.5052], ["Mn", "1b", 0.9895, 0.5, 0.5897], ["P", "1a", 0.2003, 0, 0.3724], ["P", "1a", 0.6954, 0, 0.7177], ["P", "1b", 0.2944, 0.5, 0.872], ["P", "1b", 0.7845, 0.5, 0.2242]], "relaxed_in": "r²SCAN", "starting_structure": "a calculated one from the Materials Project"}, "values": {"plasma_frequency_eV": 1.78, "rms_fermi_velocity_1e5_m_per_s": 1.97, "resistivity_times_mean_free_path_1e-16_ohm_m2": 33.0, "lowest_plasma_frequency_eV": 1.66, "highest_plasma_frequency_eV": 1.98, "resistivity_times_mean_free_path_along_best_axis_1e-16_ohm_m2": 28.8, "resistivity_times_mean_free_path_along_worst_axis_1e-16_ohm_m2": 35.8}, "ground_state": {"method": "r²SCAN", "program": "dft", "energy_above_hull_meV_per_atom": 10, "magnetic_order": "antiferromagnetic"}, "notes_on_the_results": {"notes": ["The plasma frequency is 1.98 eV at 7° from the normal to the bc plane, 1.67 at 7° from c and 1.66 along b, with a root mean square of 1.78. On their own k-mesh, these sums have 0.42 states per eV and atom at the Fermi level.", "The resistivity times λ is 28.8 × 10⁻¹⁶ Ω m² at 3° from a, 35.4 at 3° from the normal to the ab plane and 35.8 along b, with a harmonic mean of 33.0."]}, "run_times": {"this_property": ["r²SCAN single point with band energies, 6 runs (16 atoms, 480 k-points, spin-polarised): from 44 s (bands at 96 k-points) to 1.7 min (bands at 320 k-points) on 16 vCPUs (AMD EPYC), summing to 7.0 min.", "BoltzTraP2, band interpolation and Boltzmann transport, 3 runs (16 atoms, 14 bands): from 4 s (96 irreducible k-points) to 5 s (703 irreducible k-points) on 4 vCPUs (AMD EPYC), summing to 14 s.", "Together these used 1.9 vCPU-hours."]}}